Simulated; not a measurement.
{"film": "amorphous In–Ga oxide (In:Ga = 3:1)", "defect": "a proton", "series": "Protons in whole cells of amorphous In–Ga–Zn oxides, from film to film", "method": "Plane-wave PAW DFT in our DFT code, at the one k-point (¼, ¼, ¼) and at the film's own fixed lattice. r²SCAN found the structures, with the middle of a smooth cutoff at 330 eV in the searches and then at 540 eV. HSE06, DD-PBE0 and HISS are single points at those structures, at 510 eV. DD-PBE0 has 1/ε∞ = 0.255 of exact exchange, by the film's calculated ε∞, and HISS is a double range-separated hybrid. An even number of electrons was relaxed without spin, and then tested for a lower magnetic state in r²SCAN, but not in the hybrids. \"HSE06, relaxed\" has each structure converged again in HSE06. The search alone was at the k-point (½, ½, ½). A site is named by the metals about its O in the perfect film. The proton was relaxed from three starts on every O, and from more on the lower ones, with no anneal of the film. The hydride was relaxed in holes throughout the cell, and again about the lowest. A minimum or a hop wasn't kept if its atoms that move over 0.5 Å are 20 or more, and form a chain across the cell, and so join their own images. A glass can relax for good when it's disturbed. So at low or limiting minima the defect was undone and the film relaxed, and any gain of over 0.05 eV was added back there, and at each minimum that is nearer to that film than to the first. That test can miss a gain, so a low site may still owe some of its depth to one. It can also find a gain that a form hadn't taken, which puts that form too high. At −1, H was also searched throughout the cell as a hydroxyl beside two electrons that metals trap, mostly by drawing two metals together as the O between them made way. That search was at (¼, ¼, ¼), and passed over any form whose undoing left the glass itself lower. Each such form has its own correction for images. It had no hops, so how fast it arises is unknown. Hops between those minima were then tried in rounds, the likeliest to carry the flow first, by nudged elastic bands or from guessed saddles, and each saddle was converged and relaxed down both sides. It gets the lesser of their gains, and lies no lower than either. A converged elastic band also joins its own ends, at its top, and a low one that failed to was run longer, with twice the images. A band can step over a narrow saddle or a gain, or pass through a minimum or a hop that spans the cell, and so may join its ends too low. The search paired only minima whose O lie within 3.5 Å in the perfect film, and tried at most two hops between two O. But the film can shift two O together, so a last stage also allowed pairs whose O lie further apart, and any hop that was guessed to be low. It tried those that were likely to lower the way across, in up to six rounds. The long-range barrier is the top of the lowest way that was found from a site to its own periodic image, over the cell's lowest site, without the zero-point energy. The diffusivity D is that of one defect in equilibrium on the whole periodic network, as the mean of three axes. The search aims at the lowest way in any direction, so D is often that of one channel, which repeats from cell to cell. Rates are from harmonic transition-state theory with quantum modes and no thermal expansion, times Skodje and Truhlar's tunnelling factor for a parabolic barrier. A prefactor is one saddle's rate divided by exp(−barrier/kT), so it includes the zero-point energy, which the barrier leaves out. Every method's rate has r²SCAN's prefactor, in which any other mode within 15 cm⁻¹ of zero counts as 15. The modes are the whole cell's, at the search's settings. A site's share of the time includes its vibrations' free energy, and a rate from the lowest site counts only for that site's share. Only the sites and saddles that matter most were converged at 540 eV, and have their own hybrids and modes. The rest keep the search's energies, moved as those moved on average, though a hybrid can reorder them by a few tenths of an eV. A linear fit of ours, of the hybrids' energies to interatomic distances, then picked any further minima of charge +1 that a hybrid might put under the lowest, and up to three of those were converged too. One was passed over if it lay in another relaxed film, or if its own or a neighbour's undoing showed a gain in r²SCAN, or by that fit one of over half its depth in a hybrid. No value is the fit's. It also picked saddles to converge, where their assumed heights made a hybrid's way across seem too low or too high. A step's free energy is never taken as lower than that of either end. Where unconverged minima more than halved D in that way, the weightiest were converged too. A missed hop would make D too low, and a missed deeper site too high. A real film also has rarer and deeper sites than one cell, and other defects that trap, so fewer defects should move more slowly there. A formation energy has the Fermi level at the same method's conduction edge, with the atoms at rest, counts O from ½O₂ and H from ½H₂, and has Kumagai and Oba's correction for a charge's images, as the mean over the cell's converged structures at that charge. The level is the Fermi level at which the lowest forms that were found at the two charges tie, wherever they lie in the cell. It's counted from that edge, so one in the gap is negative. D at the edge is for the Fermi level at the conduction edge, if the proton freely becomes the cell's lowest hydride or, where that was searched, its lowest hydroxyl beside two trapped electrons, which are assumed not to move. It counts H's own three modes in each. A hydride can in fact hop, which may raise it by several decades where the (+1/−1) level is in the gap, while a lower form at −1 would lower it. In, Ga and Zn count as bonded to O within 2.65, 2.35 and 2.5 Å, and to H within 2.45, 2.2 and 2.25. A bond to O is broken or made if it passes that by 0.15 Å on both sides.", "film's_making": "The film is modelled by 8 cubic, periodic and stoichiometric cells of 180 atoms, with no surface and no hydrogen of their own. A learned potential cooled each from a melt, at 10 K/ps from 1,900 to 700 K, at no pressure. r²SCAN relaxed the cells to zero pressure, though a cube keeps a shear stress of about 1 GPa, and aged them: it put a vacancy (neutral, and +2) or a proton at each O, or a hydride beside each metal atom, relaxed, undid that and relaxed again, and kept any form that was over 0.04 eV lower with no O–O or metal–metal bond. A wider search can still find lower ones. A sputtered or ALD film isn't made so, and its structure may differ.", "known_errors": "In six cells of different compositions, r²SCAN's search went on with more starts at every O and about 70% more hops, but within its limits on which minima it pairs. That moved the barrier by at most 0.04 eV (3%), and D at 300 °C by at most 0.4 of a decade. An anneal by a learned potential, of 32 ps at up to 900 K, then led to a deeper site in two, by 0.12 and 0.18 eV (9 and 15% of the barrier, and about a decade in D), or in all six, by up to 0.5, if changes that span the cell count. In 14 cells the lowest site and the two weightiest saddles were converged again in a cell eight times as large, in r²SCAN at the lower cutoff and with no new search. The heights of 27 saddles moved by 0.12 eV (root mean square; 9% of the mean barrier), and by up to 0.3, while 1 didn't converge. None of those cells was of lowered density. Some of a site's depth in a hybrid may be a gain of the film's that r²SCAN lacks. The remaining tests were of single hops in such films. At the full cutoff and with opposite finite differences, 12 hops' r²SCAN prefactors moved by 0.08 of a decade (root mean square; 20%), but the harmonic approximation itself wasn't tested. At the same structures, 31 r²SCAN barriers differed in VASP by 0.05 eV (root mean square; 6%). Against the RPA at the same structures, 36 barriers of defects with H were on average 12% lower in r²SCAN, and 7 to 8% in HSE06 and DD-PBE0, while HISS's scattered by 12%. For 24 of bare vacancies, the root mean square difference was 5% in HSE06 and DD-PBE0, 10% in r²SCAN and 14% in HISS.", "lab_check": "For H⁺ in crystalline In₂O₃, HSE06's diffusivity at 450 °C was 6 times the measured one, within our bar of 30 times, but its activation energy was 44% (0.21 eV) too high, which misses our bar of 25%. In amorphous InGaZnO₄, HSE06's diffusivity (a geometric mean of eight cells) was off from four measured ones by a factor of 12 (from the logarithms' root mean square), within the bar of 30, being about 12 times too low at 100 °C and 19 times too high at 400. Its activation energy was 54% (0.44 eV) over the slope through those four, which misses the bar of 25%, and the other methods' were 46 to 68% over. The search was widened after the first comparison, in which HSE06 had a factor of 14 and 61%. The four are from one study, by way of a later paper's figure, of films rich in H whose ratio we took to be 1:1:1, and don't lie on one line: deuterium's slope up to 200 °C is 0.89 eV, and H's from 300 °C is 1.29. In crystalline ZnO, where we set no bar as measured slopes disagree, HSE06's diffusivity at 300 °C was about 85 times two measured ones, which traps may lower. Models of films' anneals and transistors' drift that were built on like calculations have missed their tests against measurements.", "cell": {"name": "cell 2", "atoms": "In54 Ga18 O108", "side_Å": 13.36, "film's_density_g/cm³": 6.51, "defects_per_cm³": "4e+20"}, "search": "480 relaxations and 373 tried hops (13 of them in the last stage) gave 324 minima and 299 saddles that were kept. Of those, 8 sites and 15 tops were converged at 540 eV and kept, which in r²SCAN at 300 °C have 97% of the defect's time and 71% of the resistance. The main ones are given.", "lowest_sites": [{"site": "O 113 (In2Ga)", "hydrogen": [{"nearest_O_Å": 0.974, "next_O_Å": 2.0, "between_those_O_Å": 2.95, "nearest_O's_metals": "Ga at 2.09 Å (5 O), In at 2.18 Å (6 O), In at 2.27 Å (6 O)", "Bader_charge_e": 0.61}], "film's_change": {"furthest_move": "In by 0.23 Å"}, "over_the_lowest_eV": {"r²SCAN": 0.0, "HSE06": 0.0, "DD-PBE0": 0.0, "HISS": 0.0, "HSE06, relaxed": 0.0}, "share_of_the_defect's_time_in_r²SCAN": {"100 °C": "11%", "400 °C": "8%"}}, {"site": "O 113 (In2Ga)", "hydrogen": [{"nearest_O_Å": 1.023, "next_O_Å": 1.54, "between_those_O_Å": 2.56, "nearest_O's_metals": "Ga at 2.06 Å (5 O), In at 2.15 Å (6 O), In at 2.21 Å (6 O)", "Bader_charge_e": 0.65}], "film's_change": {"furthest_move": "O by 0.75 Å", "move_over_0.5_Å": "1 O and 1 Ga", "bonds_broken": "1 Ga–O", "bonds_made": "1 Ga–O"}, "over_the_lowest_eV": {"r²SCAN": 0.0, "HSE06": 0.01, "DD-PBE0": 0.01, "HISS": 0.04, "HSE06, relaxed": 0.03}, "share_of_the_defect's_time_in_r²SCAN": {"100 °C": "5%", "400 °C": "2%"}}, {"site": "O 113 (In2Ga)", "hydrogen": [{"nearest_O_Å": 0.974, "next_O_Å": 2.06, "between_those_O_Å": 3.01, "nearest_O's_metals": "Ga at 2.09 Å (5 O), In at 2.20 Å (6 O), In at 2.27 Å (6 O)", "Bader_charge_e": 0.61}], "film's_change": {"furthest_move": "In by 0.72 Å", "move_over_0.5_Å": "1 In", "bonds_broken": "1 In–O", "bonds_made": "3 In–O and 1 Ga–O"}, "over_the_lowest_eV": {"r²SCAN": 0.06, "HSE06": 0.19, "DD-PBE0": 0.2, "HISS": 0.39, "HSE06, relaxed": 0.0}, "share_of_the_defect's_time_in_r²SCAN": {"100 °C": "29%", "400 °C": "31%"}, "notes": ["Converging it again in HSE06 moved an atom by 0.7 Å, to the same structure as another site, so the two count once in relaxed HSE06."]}, {"site": "O 138 (In3)", "hydrogen": [{"nearest_O_Å": 0.987, "next_O_Å": 1.85, "between_those_O_Å": 2.82, "nearest_O's_metals": "In at 2.16 Å (6 O), In at 2.24 Å (7 O), In at 2.33 Å (6 O)", "Bader_charge_e": 0.63}], "film's_change": {"furthest_move": "O by 0.88 Å", "move_over_0.5_Å": "3 O and 2 In", "bonds_broken": "2 In–O and 1 Ga–O", "bonds_made": "6 In–O and 1 Ga–O"}, "over_the_lowest_eV": {"r²SCAN": 0.07, "HSE06": 0.22, "DD-PBE0": 0.22, "HISS": 0.38, "HSE06, relaxed": 0.13}, "share_of_the_defect's_time_in_r²SCAN": {"100 °C": "24%", "400 °C": "33%"}, "notes": ["Converging it again in HSE06 moved an atom by 0.5 Å, to the same structure as another site, so the two count once in relaxed HSE06."]}], "lowest_way_across_in_r²SCAN": {"steps": 13, "sites": "O 173 (In3), O 91 (In4), O 120 (In3Ga), O 171 (In2Ga), O 106 (In2Ga), O 118 (In3), O 170 (In4), O 141 (In3), O 173 (In3)"}, "limiting_steps": [{"step": "the proton moves to another O", "top": "a saddle", "sites": ["In3", "In3"], "H_moves_Å": 3.32, "film's_change": {"furthest_move": "O by 0.77 Å", "move_over_0.5_Å": "1 O and 1 In", "bonds_broken": "2 In–O and 1 Ga–O", "bonds_made": "2 In–O"}, "hydrogen": [{"nearest_O_Å": 1.24, "next_O_Å": 1.26, "between_those_O_Å": 2.44, "nearest_O's_metals": "In at 2.16 Å (5 O), In at 2.18 Å (6 O), In at 2.21 Å (6 O)", "Bader_charge_e": 0.59}], "atoms_within_3.5_Å_of_the_moving_H_xyz": "H 0.00 0.00 0.00; O 0.58 1.09 0.09; O -0.91 -0.85 0.20; In -1.40 1.31 0.98; O -0.23 0.40 2.67; O 1.79 -1.33 1.64; In 0.78 -1.19 -2.40; In 1.78 0.96 1.93; In -0.34 -1.82 2.10; O -2.50 1.03 -0.96; In 1.10 2.41 -1.54; O 1.82 0.61 -2.51; In -3.00 -0.97 -0.38; O 2.24 -2.20 -1.43; Ga -1.88 1.06 -2.74", "over_the_lowest_site_eV": {"r²SCAN": 1.36, "HSE06": 1.35, "DD-PBE0": 1.37, "HISS": 1.46, "HSE06, relaxed": 1.3}, "share_of_the_network's_resistance_in_r²SCAN": {"100 °C": "66%", "400 °C": "31%"}, "sets_the_barrier_in": ["r²SCAN"]}, {"step": "the proton turns on its O", "top": "a saddle", "sites": ["In3"], "H_moves_Å": 2.53, "film's_change": {"furthest_move": "O by 0.57 Å", "move_over_0.5_Å": "1 O"}, "hydrogen": [{"nearest_O_Å": 0.974, "next_O_Å": 2.0, "between_those_O_Å": 2.75, "nearest_O's_metals": "In at 2.22 Å (5 O), In at 2.22 Å (6 O), In at 2.33 Å (6 O)", "Bader_charge_e": 0.59}], "atoms_within_3.5_Å_of_the_moving_H_xyz": "H 0.00 0.00 0.00; O -0.17 -0.67 0.68; O -0.78 1.82 -0.31; In -2.13 0.35 0.48; In 2.16 -0.68 0.67; O 2.04 0.12 -1.33; In 0.47 1.45 -2.07; O -0.77 -0.21 -2.47; In -0.41 -2.00 2.45; O -2.79 -1.56 -0.28; O 2.86 1.37 1.08; O -0.17 -2.96 -1.63; O 1.57 -1.35 2.68; O 2.25 -2.65 -0.10; Ga -0.04 -1.76 -3.01", "imaginary_wavenumber_cm⁻¹": 701, "over_the_lowest_site_eV": {"r²SCAN": 1.5, "HSE06": 1.59, "DD-PBE0": 1.6, "HISS": 1.71}, "prefactor_from_r²SCAN's_lowest_site_THz": {"100 °C": 220.0, "200 °C": 160.0, "300 °C": 140.0, "400 °C": 130.0}, "share_of_the_network's_resistance_in_r²SCAN": {"100 °C": "1%", "400 °C": "14%"}, "notes": ["Converging it again in HSE06 moved an atom by 0.7 Å, to another structure, so that has no value."]}, {"step": "the proton moves to another O", "top": "a saddle", "sites": ["In3Ga", "In4"], "H_moves_Å": 1.91, "film's_change": {"furthest_move": "In by 0.47 Å", "bonds_broken": "1 In–O", "bonds_made": "2 Ga–O"}, "hydrogen": [{"nearest_O_Å": 1.153, "next_O_Å": 1.27, "between_those_O_Å": 2.4, "nearest_O's_metals": "In at 2.17 Å (5 O), In at 2.19 Å (5 O), Ga at 2.20 Å (5 O)", "Bader_charge_e": 0.6}], "atoms_within_3.5_Å_of_the_moving_H_xyz": "H 0.00 0.00 0.00; O -0.42 -0.47 0.97; O 0.24 0.32 -1.20; In 1.65 -1.24 -0.98; In -1.76 1.24 0.83; O 2.39 -0.04 0.65; Ga -1.65 -1.85 -0.22; O -0.04 2.50 0.71; O -0.08 -2.59 -1.03; In 1.07 2.14 -1.62; In 1.71 1.68 1.64; O -2.85 -0.52 0.21; In -0.11 -1.03 3.06", "imaginary_wavenumber_cm⁻¹": 638, "over_the_lowest_site_eV": {"r²SCAN": 1.38, "HSE06": 1.25, "DD-PBE0": 1.26, "HISS": 1.25, "HSE06, relaxed": 1.23}, "prefactor_from_r²SCAN's_lowest_site_THz": {"100 °C": 110.0, "200 °C": 56.0, "300 °C": 37.0, "400 °C": 28.0}, "share_of_the_network's_resistance_in_r²SCAN": {"100 °C": "5%", "400 °C": "6%"}, "sets_the_barrier_in": ["HSE06", "DD-PBE0"]}, {"step": "the proton moves to another O", "top": "a saddle", "sites": ["In4", "In3Ga"], "H_moves_Å": 1.41, "film's_change": {"furthest_move": "Ga by 0.89 Å", "move_over_0.5_Å": "1 Ga and 3 O", "bonds_broken": "5 In–O and 2 Ga–O", "bonds_made": "2 In–O and 1 Ga–O"}, "hydrogen": [{"nearest_O_Å": 1.199, "next_O_Å": 1.24, "between_those_O_Å": 2.34, "nearest_O's_metals": "In at 2.10 Å (6 O), In at 2.18 Å (5 O), In at 2.18 Å (6 O)", "Bader_charge_e": 0.6}], "atoms_within_3.5_Å_of_the_moving_H_xyz": "H 0.00 0.00 0.00; O 0.91 -0.65 -0.43; O -0.75 0.23 0.96; In 1.17 -0.84 1.66; In -0.63 -2.15 -0.75; In -0.79 2.43 1.23; O -0.38 -1.24 -2.57; In 1.72 -0.70 -2.45; In -2.84 -0.41 1.22; O 0.19 -3.00 1.11; O 2.85 0.54 1.67; O -2.40 -2.37 0.29; O -1.90 2.81 -0.52; O 1.24 3.20 0.37", "imaginary_wavenumber_cm⁻¹": 1005, "over_the_lowest_site_eV": {"r²SCAN": 1.36, "HSE06": 1.31, "DD-PBE0": 1.32, "HISS": 1.38, "HSE06, relaxed": 1.22}, "prefactor_from_r²SCAN's_lowest_site_THz": {"100 °C": 2500.0, "200 °C": 1000.0, "300 °C": 610.0, "400 °C": 420.0}, "share_of_the_network's_resistance_in_r²SCAN": {"100 °C": "5%", "400 °C": "5%"}, "sets_the_barrier_in": ["HISS"]}, {"step": "the film rearranges about the defect", "top": "a saddle", "sites": ["In4"], "H_moves_Å": 0.78, "film's_change": {"furthest_move": "O by 0.82 Å", "move_over_0.5_Å": "1 O", "bonds_broken": "2 In–O", "bonds_made": "1 In–O"}, "hydrogen": [{"nearest_O_Å": 0.972, "next_O_Å": 1.87, "between_those_O_Å": 2.76, "nearest_O's_metals": "In at 2.10 Å (6 O), In at 2.56 Å (6 O), In at 2.60 Å (6 O)", "Bader_charge_e": 0.55}], "atoms_within_3.5_Å_of_the_moving_H_xyz": "H 0.00 0.00 0.00; O 0.33 0.22 -0.89; O 0.13 -0.98 1.58; In -1.27 0.79 1.78; In 1.87 -1.58 0.09; In 1.53 1.93 -0.78; Ga -1.22 -2.24 0.69; O 0.40 2.10 1.57; O -2.42 -0.92 1.20; O -2.36 1.63 0.08; O 0.29 -2.97 -0.29; In -1.51 1.59 -2.11; O 2.89 -0.26 1.38; O -0.13 3.13 -1.52", "imaginary_wavenumber_cm⁻¹": 92, "over_the_lowest_site_eV": {"r²SCAN": 1.24, "HSE06": 1.25, "DD-PBE0": 1.25, "HISS": 1.39, "HSE06, relaxed": 1.28}, "prefactor_from_r²SCAN's_lowest_site_THz": {"100 °C": 13.0, "200 °C": 12.0, "300 °C": 11.0, "400 °C": 11.0}, "share_of_the_network's_resistance_in_r²SCAN": {"100 °C": "0%", "400 °C": "0%"}, "sets_the_barrier_in": ["HSE06, relaxed"]}], "long-range_barrier_eV": {"r²SCAN": 1.36, "HSE06": 1.25, "DD-PBE0": 1.26, "HISS": 1.38, "HSE06, relaxed": 1.28}, "its_range_across_methods": {"eV": 0.13, "percent_of_their_mean": 10}, "that_barrier_plus_the_lowest_site's_formation_energy_eV": {"r²SCAN": -0.22, "HSE06": -0.14, "DD-PBE0": 0.18, "HISS": 0.35, "HSE06, relaxed": -0.05}, "level_(+1/−1)_between_the_lowest_forms,_with_H⁻_alone_at_−1,_from_the_conduction_edge_eV": {"r²SCAN": 1.36, "HSE06": 1.16, "DD-PBE0": 0.83, "HISS": 0.72, "HSE06, relaxed": 1.1}, "that_level_with_the_lower_of_H⁻_and_a_hydroxyl_beside_two_trapped_electrons_eV": {"r²SCAN": 1.09, "HSE06": 0.85, "DD-PBE0": 0.54, "HISS": 0.47, "HSE06, relaxed": 0.79}, "methods_agree_on_that_one's_sign": true, "note_on_it": "In r²SCAN it rests on a shallow trap, whose electrons the band may take in a larger cell.", "diffusivity": {"100 °C": {"log10_of_D_in_cm²/s": {"r²SCAN": -19.2, "HSE06": -18.2, "DD-PBE0": -18.3, "HISS": -18.6, "HSE06, relaxed": -17.6}, "range_in_decades": 1.7, "log10_of_D_at_the_edge": "the same", "proton's_over_deuteron's_in_r²SCAN": 3.7}, "200 °C": {"log10_of_D_in_cm²/s": {"r²SCAN": -15.8, "HSE06": -14.7, "DD-PBE0": -14.8, "HISS": -15.0, "HSE06, relaxed": -14.2}, "range_in_decades": 1.5, "log10_of_D_at_the_edge": "the same", "proton's_over_deuteron's_in_r²SCAN": 2.6}, "300 °C": {"log10_of_D_in_cm²/s": {"r²SCAN": -13.5, "HSE06": -12.5, "DD-PBE0": -12.5, "HISS": -12.6, "HSE06, relaxed": -12.1}, "range_in_decades": 1.4, "log10_of_D_at_the_edge": "the same", "proton's_over_deuteron's_in_r²SCAN": 2.1}, "400 °C": {"log10_of_D_in_cm²/s": {"r²SCAN": -11.9, "HSE06": -10.9, "DD-PBE0": -11.0, "HISS": -10.9, "HSE06, relaxed": -10.5}, "range_in_decades": 1.3, "log10_of_D_at_the_edge": "the same", "proton's_over_deuteron's_in_r²SCAN": 1.8}}, "Arrhenius_fit_of_D": {"activation_energy_eV": {"r²SCAN": 1.23, "HSE06": 1.21, "DD-PBE0": 1.22, "HISS": 1.28, "HSE06, relaxed": 1.17}, "log10_of_D0_in_cm²/s": {"r²SCAN": -2.7, "HSE06": -1.9, "DD-PBE0": -1.8, "HISS": -1.4, "HSE06, relaxed": -1.8}}, "notes": ["In the search, the defect was undone at 44 minima of charge +1, and the film gained under 0.05 eV at each.", "Of the minima that the fit picked, 1 was passed over for a likely gain of the film's, which wasn't added back.", "At 2 of these sites and saddles the modes failed, or didn't suit a minimum or a saddle, so the others' stand in.", "The last stage ended with some hops still worth trying.", "At 2 of the converged sites and tops the run in relaxed HSE06 failed or moved away, so the HSE06 single point stands in, plus the others' mean change on relaxing."], "run_times": ["rough r²SCAN relaxations of a search, in our DFT code, 50 runs (180 atoms): 56 to 254 s each on 4 vCPUs (AMD EPYC, Intel Xeon).", "rough r²SCAN searches for saddles, from guesses or nudged elastic bands, with their descents, in our DFT code, 154 runs (181 atoms): 235 to 4,918 s each on 4 vCPUs (AMD EPYC, Intel Xeon).", "rough r²SCAN searches for saddles, from guesses or nudged elastic bands, with their descents, in our DFT code, 13 runs (181 atoms): 257 to 1,186 s each on 8 vCPUs (AMD EPYC, Intel Xeon).", "r²SCAN relaxation and single point, in our DFT code, 8 runs (181 atoms): 194 to 496 s each on 8 vCPUs (AMD EPYC, Intel Xeon).", "single points in HSE06, DD-PBE0, HISS, with the search for lower states, in our DFT code, 23 runs (181 atoms): 41 to 103 s each on one H100.", "HSE06 relaxation and single point, in our DFT code, 8 runs (181 atoms): 25 to 34 s each on one H100.", "the whole cell's rough r²SCAN force constants, by finite differences, in our DFT code, 23 runs (181 atoms): 150 to 232 s each on one H100.", "r²SCAN saddle search and single point, in our DFT code, 15 runs (181 atoms): 216 to 854 s each on 8 vCPUs (AMD EPYC, Intel Xeon).", "HSE06 saddle search and single point, in our DFT code, 15 runs (181 atoms): 33 to 112 s each on one H100.", "the molecule H₂ in each method, in our DFT code (2 atoms): 44 s on one H200."]}